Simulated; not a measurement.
{"formula": "C16H30Si2", "space_group": "P-1", "property": "electric field gradients and quadrupole couplings", "method": {"name": "r²SCAN+rVV10", "program": "dft", "known_error": "In our tests on 74 crystals, 83 quadrupole couplings of various elements lay typically 10% from the measured ones, and within 25% four times in five, though small ones can be far off."}, "notes": ["The gradients are for atoms at rest. Vzz is the tensor's principal value of largest size. A coupling is the size of eQVzz/h, for the isotope's tabulated quadrupole moment Q (Stone, IAEA, INDC(NDS)-0833, 2021). A site's number counts its element's sites in the structure's order.", "Our tests had no ²H. Where water or a CH₃, NH₃ or NH₄ group turns, a measured coupling is an average, and can be far smaller.", "The remaining notes are on the crystal's structure and ground state.", "In a crystal of molecules, the gap in r²SCAN+rVV10 was typically 35 to 45% narrower than by G₀W₀ in our tests."], "caution": "Some of these results are doubtful; see the notes after them.", "values": {"sites": {"Si": {"Vzz_1e21_V_per_m2": 1.45, "asymmetry": 0.2}, "C1": {"Vzz_1e21_V_per_m2": -1.09, "asymmetry": 0.12}, "C2": {"Vzz_1e21_V_per_m2": -1.88, "asymmetry": 0.86}, "C3": {"Vzz_1e21_V_per_m2": -1.1, "asymmetry": 0.15}, "C4": {"Vzz_1e21_V_per_m2": -3.72, "asymmetry": 0.42}, "C5": {"Vzz_1e21_V_per_m2": -1.12, "asymmetry": 0.28}, "C6": {"Vzz_1e21_V_per_m2": 0.79, "asymmetry": 0.4}, "C7": {"Vzz_1e21_V_per_m2": 0.9, "asymmetry": 0.45}, "C8": {"Vzz_1e21_V_per_m2": 1.07, "asymmetry": 0.88}, "H1": {"Vzz_1e21_V_per_m2": 2.86, "asymmetry": 0.02, "Vzz_axis": "towards a neighbouring C", "isotope": "2H", "quadrupole_coupling_size_MHz": 0.198, "highest_NQR_line_MHz": 0.15}, "H2": {"Vzz_1e21_V_per_m2": 2.86, "asymmetry": 0.03, "Vzz_axis": "towards a neighbouring C", "isotope": "2H", "quadrupole_coupling_size_MHz": 0.198, "highest_NQR_line_MHz": 0.15}, "H3": {"Vzz_1e21_V_per_m2": 2.89, "asymmetry": 0.03, "Vzz_axis": "towards a neighbouring C", "isotope": "2H", "quadrupole_coupling_size_MHz": 0.199, "highest_NQR_line_MHz": 0.151}, "H4": {"Vzz_1e21_V_per_m2": 2.88, "asymmetry": 0.03, "Vzz_axis": "towards a neighbouring C", "isotope": "2H", "quadrupole_coupling_size_MHz": 0.199, "highest_NQR_line_MHz": 0.151}, "H5": {"Vzz_1e21_V_per_m2": 2.87, "asymmetry": 0.03, "Vzz_axis": "along a (towards a neighbouring C)", "isotope": "2H", "quadrupole_coupling_size_MHz": 0.198, "highest_NQR_line_MHz": 0.15}, "H6": {"Vzz_1e21_V_per_m2": 2.82, "asymmetry": 0.03, "Vzz_axis": "along a (towards a neighbouring C)", "isotope": "2H", "quadrupole_coupling_size_MHz": 0.195, "highest_NQR_line_MHz": 0.147}, "H7": {"Vzz_1e21_V_per_m2": 2.88, "asymmetry": 0.03, "Vzz_axis": "towards a neighbouring C", "isotope": "2H", "quadrupole_coupling_size_MHz": 0.199, "highest_NQR_line_MHz": 0.151}, "H8": {"Vzz_1e21_V_per_m2": 2.78, "asymmetry": 0.03, "Vzz_axis": "towards a neighbouring C", "isotope": "2H", "quadrupole_coupling_size_MHz": 0.192, "highest_NQR_line_MHz": 0.145}, "H9": {"Vzz_1e21_V_per_m2": 2.76, "asymmetry": 0.02, "Vzz_axis": "towards a neighbouring C", "isotope": "2H", "quadrupole_coupling_size_MHz": 0.191, "highest_NQR_line_MHz": 0.144}, "H10": {"Vzz_1e21_V_per_m2": 2.87, "asymmetry": 0.03, "Vzz_axis": "towards a neighbouring C", "isotope": "2H", "quadrupole_coupling_size_MHz": 0.198, "highest_NQR_line_MHz": 0.15}, "H11": {"Vzz_1e21_V_per_m2": 2.8, "asymmetry": 0.03, "Vzz_axis": "towards a neighbouring C", "isotope": "2H", "quadrupole_coupling_size_MHz": 0.193, "highest_NQR_line_MHz": 0.146}, "H12": {"Vzz_1e21_V_per_m2": 2.86, "asymmetry": 0.03, "Vzz_axis": "towards a neighbouring C", "isotope": "2H", "quadrupole_coupling_size_MHz": 0.198, "highest_NQR_line_MHz": 0.15}, "H13": {"Vzz_1e21_V_per_m2": 2.76, "asymmetry": 0.03, "Vzz_axis": "towards a neighbouring C", "isotope": "2H", "quadrupole_coupling_size_MHz": 0.191, "highest_NQR_line_MHz": 0.145}, "H14": {"Vzz_1e21_V_per_m2": 2.88, "asymmetry": 0.04, "Vzz_axis": "towards a neighbouring C", "isotope": "2H", "quadrupole_coupling_size_MHz": 0.199, "highest_NQR_line_MHz": 0.151}, "H15": {"Vzz_1e21_V_per_m2": 2.75, "asymmetry": 0.03, "Vzz_axis": "towards a neighbouring C", "isotope": "2H", "quadrupole_coupling_size_MHz": 0.19, "highest_NQR_line_MHz": 0.144}}}, "structure": {"cell": {"a": 6.167, "b": 8.835, "c": 8.791, "alpha": 70.16, "beta": 72.19, "gamma": 84.26}, "sites": [["Si", "2i", 0.0531, 0.265, 0.3073], ["C", "2i", 0.0263, 0.2427, 0.1095], ["C", "2i", 0.0568, 0.9209, 0.5056], ["C", "2i", 0.1151, 0.557, 0.6527], ["C", "2i", 0.2337, 0.8994, 0.3855], ["C", "2i", 0.359, 0.2996, 0.2823], ["C", "2i", 0.3774, 0.7981, 0.1449], ["C", "2i", 0.3504, 0.1224, 0.7248], ["C", "2i", 0.4085, 0.8624, 0.2753], ["H", "2i", 0.0243, 0.4464, 0.74], ["H", "2i", 0.1161, 0.3407, -0.001], ["H", "2i", 0.0986, 0.1293, 0.0933], ["H", "2i", 0.1391, 0.5582, 0.524], ["H", "2i", 0.1523, 0.7537, 0.8881], ["H", "2i", 0.1998, 0.8027, 0.1457], ["H", "2i", 0.2833, 0.5534, 0.6708], ["H", "2i", 0.2506, 0.0445, 0.8481], ["H", "2i", 0.2673, 0.2401, 0.7026], ["H", "2i", 0.3729, 0.3391, 0.384], ["H", "2i", 0.3422, 0.0732, 0.6286], ["H", "2i", 0.4329, 0.3935, 0.162], ["H", "2i", 0.4339, 0.6726, 0.1704], ["H", "2i", 0.4616, 0.1913, 0.2842], ["H", "2i", 0.4813, 0.8649, 0.0177]], "relaxed_in": "r²SCAN+rVV10", "starting_structure": "a measured one from the Crystallography Open Database"}, "ground_state": {"method": "r²SCAN+rVV10", "program": "dft", "energy_above_hull_meV_per_atom": 123, "magnetic_order": "none"}, "notes_on_the_results": {"notes": ["Where the asymmetry is near 1, Vzz's sign and axis say little.", "The remaining notes are on the crystal's structure and ground state.", "Its volume ends 9% smaller than in the measured structure from which it began. The calculation leaves out thermal and zero-point expansion."]}, "run_times": {"this_property": ["r²SCAN+rVV10 single point with electric field gradients (48 atoms, 96 k-points): 16 s on 16 vCPUs (AMD EPYC)."]}}